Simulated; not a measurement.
{"material": "rutile TiO₂ with 1 Mg for Ti and 2 interstitial H in 16 formula units, in the lowest arrangement found, stress-free", "wanted": "its energy against competing phases", "series": ["rutile TiO₂ with 1 Mg for Ti in 16 formula units, made neutral, in the lowest arrangement found, stress-free: what makes it neutral changes", "rutile TiO₂ with n times 1 Mg for Ti and 2 interstitial H, in the lowest arrangement found, stress-free: the share changes", "rutile TiO₂ with 1 M for Ti and 2 interstitial H in 16 formula units, in the lowest arrangement found, stress-free: M changes"], "method": "Plane-wave PAW DFT in VASP 6.6.1 (a patched build, r10), at 0 K and without spin, in a neutral periodic cell, Ti₁₅MgH₂O₃₂. It has a cutoff of 600 eV, mostly the GW potentials, a correction for Pulay stress, and 8 k-points, moved a quarter of a step off Γ. The learned potential PET-MAD relaxed all 294 distinct arrangements of the added and missing atoms. It then searched for distortions from 222 shaken starts, and PBEsol relaxed its lowest 6 minima and went on from the lowest. The arrangements had two searches, of which the second and longer favoured symmetric ones, and replaced the first only if PBEsol put it 3 meV per formula unit lower. Each functional relaxed the atoms and the lattice itself, and went on downhill wherever a vibration at Γ was unstable, alone or with a strain, whose stiffness was taken from the learned potential. So only distortions with this cell's period were tried. Each other phase has its own search and relaxations, in a cell and on a k-mesh of its own. HSE06's energies are for the r²SCAN+rVV10 structures, as PBEsol's on a fine k-mesh plus the hybrid's change from it on a coarse one.", "definitions": "A formula unit is that of the undoped host, TiO₂, with its share of any added or missing atoms. Energies have no zero-point or thermal part, and no surfaces. A cell's framework is the bonds of the cations on Ti's sites, up to 1.3 times each one's mean length. The cell counts as its phase while it keeps most of the ideal framework's bonds, gains few others, and keeps roughly its shape, so it may be tilted, distorted, or rebuilt around a dopant. Coordinations are Hoppe's effective ones.", "known_errors": ["Against measurements, where the first method is judged by marks that were set beforehand.", "The enthalpy from undoped rutile to anatase, brookite and α-PbO₂-type TiO₂, in r²SCAN+rVV10, PBEsol, the LDA and HSE06: 3 changes are off by 169%, 287%, 240% and 305% of their mean size (mark 50%); the sign is right in 0, 0, 0 and 0 of 3 (mark 100%). That misses.", "Every method here puts undoped anatase, brookite and α-PbO₂-type TiO₂ below rutile, though all three are measured to lie above it.", "In four cases, finer k-meshes moved these energies by up to 1.5 meV per formula unit (6% of that difference), and HSE06's by up to 4 meV (1% of that one).", "A doped cell is one arrangement, and not an average over them. So the arrangement, and the cell's shape, can decide the sign of a change, and of a trend with the share.", "The learned potential slightly favours polar forms. Of the first 135 cells that were searched again from another seed, two ended lower, by 1 and 4 meV per formula unit. "], "the anatase phase's energy over the rutile one's, in meV per formula unit": {"r²SCAN+rVV10": 20.1, "PBEsol": -33.5, "LDA": -9.1, "HSE06": -60.0, "methods_agree_on_the_sign": "no"}, "changes": {"from": "rutile TiO₂, stress-free", "the anatase phase's energy over the rutile one's, in meV per formula unit": {"r²SCAN+rVV10": 24.4, "PBEsol": 29.3, "LDA": 25.5, "HSE06": 31.3, "methods_agree_on_the_sign": "yes"}}, "each_phase_in_r²SCAN+rVV10": {"rutile": {"space_group": "P-1", "a_b_c_A": [4.672, 4.547, 2.956], "volume_per_formula_unit_A3": 31.4, "mean_bond_A_and_coordination": {"Ti": [1.949, 5.8], "Mg": [2.043, 6.0], "H": [0.979, 1.0]}, "framework's_bonds": {"ideal": 96, "lost": 0, "new": 0}, "largest_shift_from_an_ideal_site_A": 0.26, "HSE06_gap_eV": 3.61}, "anatase": {"space_group": "P1", "a_b_c_A": [3.779, 3.775, 9.568], "volume_per_formula_unit_A3": 34.12, "mean_bond_A_and_coordination": {"Ti": [1.944, 5.9], "Mg": [2.015, 5.9], "H": [0.977, 1.0]}, "framework's_bonds": {"ideal": 96, "lost": 0, "new": 0}, "largest_shift_from_an_ideal_site_A": 0.5, "HSE06_gap_eV": 3.68}}, "run_times": ["a search with the learned potential PET-MAD, 2 runs (50 atoms): 425 to 519 s each on 16 vCPUs (AMD EPYC, Intel Xeon).", "a search with the learned potential PET-MAD, 2 runs (50 atoms): 424 to 544 s each on 32 vCPUs (AMD EPYC).", "PBEsol relaxation in VASP, 15 runs (50 atoms): 152 to 1,296 s each on 32 vCPUs (AMD EPYC, Intel Xeon).", "PBEsol forces on displaced atoms in VASP, 38 runs (50 atoms): 1,227 to 3,187 s each on 32 vCPUs (AMD EPYC, Intel Xeon).", "r²SCAN+rVV10 relaxation in VASP, 4 runs (50 atoms): 806 to 2,003 s each on 32 vCPUs (AMD EPYC).", "PBEsol permittivity and Born charges by perturbation theory in VASP, 3 runs (50 atoms): 1,775 to 3,448 s each on 32 vCPUs (AMD EPYC).", "r²SCAN+rVV10 forces on displaced atoms in VASP, 17 runs (50 atoms): 903 to 2,557 s each on 32 vCPUs (AMD EPYC, Intel Xeon).", "r²SCAN+rVV10 relaxation under constant forces in VASP, 3 runs (50 atoms): 1,551 to 2,296 s each on 32 vCPUs (AMD EPYC, Intel Xeon).", "r²SCAN+rVV10 levels on a fine mesh in VASP (50 atoms): 998 s on 32 vCPUs (AMD EPYC).", "PBEsol relaxation under constant forces in VASP, 3 runs (50 atoms): 426 to 1,272 s each on 32 vCPUs (AMD EPYC, Intel Xeon).", "PBEsol levels on a fine mesh in VASP, 3 runs (50 atoms): 858 to 1,022 s each on 32 vCPUs (AMD EPYC).", "LDA relaxation in VASP, 2 runs (50 atoms): 414 to 1,114 s each on 32 vCPUs (AMD EPYC).", "LDA forces on displaced atoms in VASP, 9 runs (50 atoms): 309 to 2,158 s each on 32 vCPUs (AMD EPYC, Intel Xeon).", "LDA permittivity and Born charges by perturbation theory in VASP (50 atoms): 3,376 s on 32 vCPUs (AMD EPYC).", "LDA relaxation under constant forces in VASP (50 atoms): 808 s on 32 vCPUs (Intel Xeon).", "LDA levels on a fine mesh in VASP (50 atoms): 674 s on 32 vCPUs (AMD EPYC).", "HSE06 single point in VASP, 2 runs (50 atoms): 1,660 to 2,123 s each on 32 vCPUs (AMD EPYC, Intel Xeon).", "dielectric-dependent hybrid single point in VASP (50 atoms): 1,499 s on 32 vCPUs (AMD EPYC)."]}